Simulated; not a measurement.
{"formula": "C6H5IO", "space_group": "P2_12_12_1", "property": "refractive index and optical absorption", "method": {"name": "r²SCAN+rVV10 by independent particles, moved to HSE06's gap, without excitons, local fields, phonons or spin–orbit coupling", "program": "dft", "known_error": "In our tests on three crystals of molecules or rare-gas atoms the refractive index was 6 to 9% too high, partly because their relaxed cells are denser than the measured ones."}, "notes": ["Local fields, which are strong in a molecule or a molecular ion, would lower the index most along its bonds, and can halve the birefringence, though they hardly changed a carbonate's. If p, d or f levels of I form a band edge, spin–orbit coupling mixes them, which can brighten a weak or forbidden transition, though not one that parity forbids, and can shrink the spread between polarisations.", "The onsets rest on HSE06's gap, which is too narrow in such crystals, and leave out excitons, which lower a real edge and so take back much of that error, or reverse it. In our two tests, that gap lay 0.3 and 0.4 eV above the measured edge of absorption.", "Coordinates of k are in the reciprocal axes of the conventional cell.", "The remaining notes are on the crystal's structure and ground state.", "In a crystal of molecules, the gap in r²SCAN+rVV10 was typically 35 to 45% narrower than by G₀W₀ in our tests."], "caution": "Some of these results are doubtful; see the notes after them.", "structure": {"cell": {"a": 4.567, "b": 9.433, "c": 14.515}, "sites": [["C", "4a", 0.015, 0.3122, 0.1563], ["C", "4a", 0.0855, 0.5587, 0.0537], ["C", "4a", 0.0974, 0.0608, 0.3693], ["C", "4a", 0.1276, 0.9364, 0.319], ["C", "4a", 0.2007, 0.3144, 0.0804], ["C", "4a", 0.238, 0.4369, 0.0289], ["H", "4a", 0.013, 0.7161, 0.3039], ["H", "4a", 0.0483, 0.24, 0.4944], ["H", "4a", 0.1188, 0.5605, 0.4693], ["H", "4a", 0.2099, 0.1574, 0.3497], ["H", "4a", 0.1819, 0.781, 0.5612], ["O", "4a", 0.1236, 0.6769, 0.0001], ["I", "4a", 0.1263, 0.0645, 0.6966]], "relaxed_in": "r²SCAN+rVV10", "starting_structure": "a measured one from the Crystallography Open Database"}, "values": {"refractive_index_at_long_wavelengths": 1.84, "electronic_permittivity": 3.39, "refractive_index_at_589_nm": 1.89, "refractive_index_at_589_nm_by_polarisation": {"along a": 1.8, "along b": 1.91, "along c": 1.96}, "birefringence_at_long_wavelengths": 0.14, "birefringence_at_589_nm": 0.156, "abbe_number": 23, "onset_of_direct_absorption_at_1_per_μm_eV": 4.61, "onset_above_band_gap_eV": 0.13, "onset_of_direct_absorption_at_10_per_μm_eV": 4.75, "direct_absorption_at_589_nm_per_μm": 0, "efficiency_of_an_ideal_solar_cell_0.5_μm_thick_by_direct_absorption_percent": 0.0}, "ground_state": {"method": "r²SCAN+rVV10", "program": "dft", "energy_above_hull_meV_per_atom": 210, "magnetic_order": "none"}, "notes_on_the_results": {"notes": ["Every transition is moved up by 0.80 eV, which makes the least direct gap 4.61 eV, as in HSE06. The band gap in HSE06 is 4.48 eV, and without phonons nothing is absorbed between the two.", "The transition across r²SCAN+rVV10's least direct gap, at a point near k = (0.45, 0, 0), is weak: its Kane energy 2|p|²/m is 0.22 eV, as a mean over polarisations (0.17 along a, 0.01 along b and 0.50 along c). Several states lie at each end, and the Kane energy is summed over those at one end. The first transition at that point whose mean Kane energy is 1 eV or more lies 0.56 eV higher.", "Some polarisation reaches 1 per μm at 4.61 eV, and at 4.77 eV all of them do, a spread of 0.16 eV. By axis, it is first reached at 4.61 eV along a, 4.77 eV along b and 4.61 eV along c.", "Up to 12 eV, the mean ε₂, smoothed by 0.1 eV, has peaks of 5.0 at 5.5 eV, 2.7 at 7.3 eV and 3.3 at 9.5 eV.", "Spin–orbit coupling, which is left out, narrows the least direct gap by 0.06 eV, and may move the onsets by as much.", "The remaining notes are on the crystal's structure and ground state.", "Its volume ends 5% smaller than in the measured structure from which it began. The calculation leaves out thermal and zero-point expansion."]}, "run_times": {"this_property": ["HSE06 single point with band energies (52 atoms, 8 k-points, bands at 7 k-points): 77 s on 16 vCPUs (Intel Xeon).", "r²SCAN+rVV10 single point with independent-particle optics (52 atoms, 30 k-points, 245 bands, k·p interpolation between the k-points): 66 s on 16 vCPUs (Intel Xeon).", "r²SCAN+rVV10 single point with independent-particle optics (52 atoms, 30 k-points, 1 k-point for the optics, 84 empty bands): 69 s on 16 vCPUs (Intel Xeon).", "Together these used 57 vCPU-minutes."]}}